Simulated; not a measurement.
{"formula": "SrFe2As2", "space_group": "Fmm2", "property": "the electronic and static permittivities, Born charges and optical vibrations at Γ", "method": {"name": "the dielectric response, starting from the crystal as relaxed in PBE+U (U = 3.5 eV on Fe)", "program": "our DFT code", "run_in": "PBE+U", "as_run": ["Our DFT code calculated the response to a field and the vibrations at Γ by perturbation theory in PBE+U, for the relaxed crystal, in its magnetic order and averaged over that order's domains. The k-mesh may be coarse for the vibrations. It wasn't refined further, since a small error in their forces would change the static permittivity by under 4%."], "by_quantity": ["birefringence: PBE+U, of the electrons alone, at long wavelengths; in size", "refractive index: PBE+U, of the electrons alone, at long wavelengths"], "in_general": "Perturbation theory gives the electronic permittivity and, except in most magnets, the Born charges. Where it can't take the ground state's functional, another stands in. Harmonic vibrations give the ions' part. Against measurements, r²SCAN's electronic permittivity was typically 5% off (HSE06's 2%), at worst 31% high or 66% low, and the top frequency 3%. Across 120 crystals, r²SCAN's static permittivity was typically 4% off below 20, and 21% above. Our DFT code gives the electrons' response and force constants. A repeat uses VASP. Our own scripts take slopes where runs give only forces or Berry phases, impose symmetry and sum rules, find the modes, and apply Gonze and Lee's formulas.", "caveats": ["In our tests r²SCAN's ε∞ was 7% above measurement in GaAs, but 29% in Cu₂O, whose band edge has d states."]}, "caution": "Some of these results are doubtful; see the notes after them.", "values": {"electronic_permittivity": 19.72, "static_permittivity": 35.3, "refractive_index": 4.44, "birefringence": 1.127, "lowest_optical_vibration_at_Γ_in_cm⁻¹": 69, "highest_vibration_at_Γ_without_the_longitudinal_shift_in_cm⁻¹": 242, "highest_vibration_at_Γ_with_the_longitudinal_shift_in_cm⁻¹": 244}, "structure": {"cell": {"a": 5.847, "b": 13.146, "c": 5.579}, "sites": [["Sr", "4a", 0, 0, 0], ["Fe", "8b", 0.25, 0.25, 0.2341], ["As", "8c", 0, 0.1343, 0.495]], "relaxed_in": "PBE+U (U = 3.5 eV on Fe)", "starting_structure": "a measured one from the Crystallography Open Database"}, "notes_on_the_results": {"notes": ["Our DFT code calculated the response to a field and the vibrations at Γ by perturbation theory in PBE+U, for the relaxed crystal, in its magnetic order and averaged over that order's domains. The k-mesh may be coarse for the vibrations. It wasn't refined further, since a small error in their forces would change the static permittivity by under 4%.", "Electronic permittivity ε∞, with the ions held: 18.66 along a, 15.21 along b and 25.28 along c, with a mean of 19.72. Well below the gap and above the vibrations, the mean gives a refractive index of 4.440, and the birefringence is 1.127. In PBE+U, whose gaps are usually too narrow, the least direct gap is only 0.40 eV, so the index and the figures that follow from it may be too large. In our tests r²SCAN's ε∞ was 7% above measurement in GaAs, but 29% in Cu₂O, whose band edge has d states.", "Born charges in e, as means over directions: Sr +3.43 (principal values +2.82, +3.14 and +4.33), Fe +0.51 (principal values −0.50, +0.18 and +1.86), As −2.23 (principal values −3.27, −2.65 and −0.78). For a shift and a field along c they are +3.14, −0.50 and −1.07.", "Static permittivity, with the ions free and the cell held: 33.5 along a, 37.1 along b and 35.3 along c, with a mean of 35.3. Of the 15.6 that the ions add to the mean, 7.17 comes from the vibration at 82 cm⁻¹ (kinetic energy 74% Sr and 20% As), 3.47 from that at 69 cm⁻¹ (75% Sr, 13% As and 12% Fe) and 3.07 from that at 86 cm⁻¹ (73% Sr and 20% Fe). The polar vibrations' mean frequency, weighted by what each adds and taken over inverse squares, is 83 cm⁻¹.", "Optical vibrations at Γ, without the longitudinal shift, in cm⁻¹: 69*, 82*, 86*, 95*, 115, 158*, 168*, 197*, 203*, 216, 217*, 242*. Those marked * are infrared-active. The lowest one's kinetic energy is 75% Sr, 13% As and 12% Fe, and the highest one's 70% Fe and 29% As. With the field that a long polar wave brings, the highest frequency in any direction is 244 cm⁻¹."], "on_the_method": {"caveats": ["In PBE+U, whose gaps are usually too narrow, the least direct gap is only 0.40 eV, so the index and the figures that follow from it may be too large."]}}, "run_times": {"this_calculation": ["Our DFT code, PBE+U DFPT Γ-point phonons, permittivity and Born charges with their ground state (10 atoms, 192 k-points, 1,792-point k-mesh for the field's response in a reduced basis, spin-polarised): 18 min on 32 vCPUs (AMD EPYC).", "Our DFT code, PBE+U DFPT permittivity and Born charges with their ground state (10 atoms, 756 k-points, spin-polarised): 32 min on 32 vCPUs (AMD EPYC).", "Together these used 26 vCPU-hours."]}}